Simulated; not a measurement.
{"formula": "AgNbO3", "space_group": "R-3", "property": "electric field gradients and quadrupole couplings", "method": {"name": "r²SCAN", "program": "dft", "known_error": "In our tests on 74 crystals, 83 quadrupole couplings of various elements lay typically 10% from the measured ones, and within 25% four times in five, though small ones can be far off."}, "notes": ["The gradients are for atoms at rest. Vzz is the tensor's principal value of largest size. A coupling is the size of eQVzz/h, for the isotope's tabulated quadrupole moment Q (Stone, IAEA, INDC(NDS)-0833, 2021).", "The remaining notes are on the crystal's structure and ground state.", "r²SCAN puts Cu's and Ag's filled d levels too high, so such a compound's gap is typically 0.8 to 1.5 eV too narrow, and can close."], "caution": "Some of these results are doubtful; see the notes after them.", "values": {"sites": {"Ag": {"Vzz_1e21_V_per_m2": -0.46, "asymmetry": 0.0}, "Nb": {"Vzz_1e21_V_per_m2": 4.6, "asymmetry": 0.0, "Vzz_axis": "along c", "isotope": "93Nb", "quadrupole_coupling_size_MHz": 35.6, "highest_NQR_line_MHz": 5.93}, "O": {"Vzz_1e21_V_per_m2": 2.0, "asymmetry": 0.8, "isotope": "17O", "quadrupole_coupling_size_MHz": 1.24, "highest_NQR_line_MHz": 0.338}}}, "structure": {"cell": {"a": 5.358, "c": 16.283}, "sites": [["Ag", "6c", 0, 0, 0.1406], ["Nb", "6c", 0, 0, 0.3496], ["O", "18f", 0.0105, 0.3961, 0.9315]], "relaxed_in": "r²SCAN", "starting_structure": "a calculated one from the Open Quantum Materials Database"}, "ground_state": {"method": "r²SCAN", "program": "dft", "energy_above_hull_meV_per_atom": 11, "magnetic_order": "none"}, "notes_on_the_results": {"notes": ["By Löwdin's projections, Nb's d orbitals hold 3.07 electrons, and dxy + dx²−y² − (dxz + dyz)/2 − dz² is +0.09, with z along the axis of Vzz. These counts move charge from anions to cations, so they compare only between sites with like neighbours, and to about 0.03 electron. A positive imbalance makes Vzz more positive, but uneven p orbitals, which aren't counted, often outweigh it.", "Where the asymmetry is near 1, Vzz's sign and axis say little.", "The remaining notes are on the crystal's structure and ground state.", "The crystal lies 11 meV per atom above another structure of this formula, one built by analogy in space group C2/m."]}, "run_times": {"this_property": ["r²SCAN single point with electric field gradients (10 atoms, 320 k-points): 13 s on 4 vCPUs (Intel Xeon).", "r²SCAN single point (10 atoms, 320 k-points): 19 s on 4 vCPUs (Intel Xeon).", "Together these used 2.1 vCPU-minutes."]}}